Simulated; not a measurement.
{"formula": "TaTe2Br6", "space_group": "P-1", "property": "spin–orbit splittings at the band edges", "method": {"name": "r²SCAN with spin–orbit coupling", "program": "dft", "known_error": "In our tests on 11 semiconductors with no atom heavier than tellurium, r²SCAN's split-off energies were typically 5% under the measured ones (in Carrier and Wei, arXiv:cond-mat/0403409), while its gaps are usually too narrow, and its spin splittings have had only one test against measurement (Sakano et al., arXiv:1205.3005)."}, "notes": ["The bands, and so the gap, were made self-consistent with spin–orbit coupling, with no atom moved.", "The crystal has an inversion, which with time reversal keeps every level twofold, so no band's spins are split.", "Coordinates of k are in the reciprocal axes of the conventional cell."], "caution": "The crystal's structure or ground state is in some doubt; see the notes after the results.", "values": {"r²SCAN_gap_without_the_coupling_eV": 0.98, "r²SCAN_gap_with_the_coupling_eV": 1.01, "valence_top_at": "zone-boundary point k = (0.5, 0.5, 0.5)", "conduction_bottom_at": "zone-boundary point k = (0.5, 0, 0.5)", "valence_spin_splitting_meV": 0, "valence_spin_splitting_coefficient_α_eV_Å": 0, "conduction_spin_splitting_meV": 0, "conduction_spin_splitting_coefficient_α_eV_Å": 0}, "structure": {"cell": {"a": 6.737, "b": 7.038, "c": 12.539, "alpha": 85.46, "beta": 82.26, "gamma": 85.58}, "sites": [["Ta", "2i", 0.2065, 0.1753, 0.1816], ["Te", "2i", 0.2543, 0.6547, 0.53], ["Te", "2i", 0.4308, 0.3457, 0.6297], ["Br", "2i", 0.0369, 0.4925, 0.2558], ["Br", "2i", 0.0925, 0.2531, 0.0061], ["Br", "2i", 0.1155, 0.9776, 0.7466], ["Br", "2i", 0.3032, 0.0936, 0.3781], ["Br", "2i", 0.3789, 0.8698, 0.1302], ["Br", "2i", 0.4856, 0.6483, 0.8634]], "relaxed_in": "r²SCAN+rVV10", "starting_structure": "a measured one from the Crystallography Open Database"}, "ground_state": {"method": "r²SCAN+rVV10", "program": "dft", "energy_above_hull_meV_per_atom": 11, "magnetic_order": "none"}, "notes_on_the_results": {"notes": ["Without the coupling, neither edge is a threefold level that lies clear of the other bands, so no split-off energy is given.", "The remaining notes are on the crystal's structure and ground state.", "In our tests on crystals of molecules, so narrow a gap in r²SCAN+rVV10 was typically 25 to 40% narrower than HSE06's."]}, "run_times": {"this_property": ["r²SCAN single point (18 atoms, 16 k-points): 17 s on 4 vCPUs (AMD EPYC).", "r²SCAN single point (18 atoms, 72 k-points): 17 s on 16 vCPUs (Intel Xeon).", "r²SCAN single point with band energies, 3 runs (18 atoms, 40 k-points): from 16 s to 29 s (both of those: bands at 30 k-points) on 16 vCPUs (Intel Xeon), summing to 73 s.", "r²SCAN+SOC single point with band energies (18 atoms, 32 k-points, with a search for the band edges over many further k-points): 29 s on 16 vCPUs (Intel Xeon).", "Together these used 33 vCPU-minutes."]}}